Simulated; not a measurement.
{"step": "Co(acac)3* → Co(CH3C(O)CHC(CH2)O)(acac)2* + H*", "covered_by": "N(CH3)2*, 3 in the cell, or 2.0 a nm²", "abbreviations": {"acac": "acetylacetonate, C5H7O2"}, "face": "CoSi₂(111)", "about": "Part of a network of reactions for the thermal atomic layer deposition of CoSi2 on itself. The slab was cut from the crystal at rev-vdW-DF2's lattice (a = 5.349 Å), and is 10.7 Å thick, with its lowest 50% of atoms held and Si outermost. In rev-vdW-DF2 it had the lowest surface energy of 18 endings of 9 low-index faces that aren't polar, each in its smallest cell, at chemical potentials midway between those of the film's equilibria with its two neighbouring solids. In rev-vdW-DF2's tests of this slab with Cl, CO and an adatom, a finer k-mesh than the energies' moved an energy of adsorption by up to 0.02 eV (1.6%), a wider cell (where the site was the same) by 0.01 eV (1.2%), and more held layers by 0.09 eV (7.5%), where the percentages are of those energies' mean size.", "method": "Plane-wave PAW DFT in our DFT code. rev-vdW-DF2 made the structures and vibrations, from starts that learned potentials proposed, and r²SCAN+rVV10, optB88-vdW and RPBE are single points on those structures. optB88-vdW is close kin to rev-vdW-DF2, so their agreement shows little. RPBE has no dispersion, so it binds large fragments too weakly, to the slab and to each other. A star marks what is adsorbed. Energies are electronic, with no zero-point energy unless they say so. PET-MAD ran with D3 dispersion. The slab is Co48Si96, with its lowest 72 atoms held, in a cell of 1.49 nm² by 32.5 Å, with a dipole correction. Its k-mesh is 2×2 shifted for structures and 3×3 shifted for energies, which are extrapolated from a Gaussian smearing of 0.2 eV. Each energy had a search for lower electronic states. rev-vdW-DF2's also tested for a magnet, and the other methods have spin only where it found one. In a bond or a structure the slab's atoms are marked (s) and the layer's (l), and z is from the slab's highest atom under the layer alone. Atoms count as bonded within 1.22 times the sum of their covalent radii plus 0.1 Å, and hollows of different stacking aren't told apart. Wavenumbers are with the slab held still, so by the reduced mass the stretch of a bond to one of its atoms is too low, by up to about half where that atom is much the lighter. The layer is held still too, so the stretch of a heavy atom's bond to one of its light atoms can be several times too low. The layer's copies are spectators, and whatever the equation names is added to them. Every structure has that same count, which stay whole on the slab but are arranged anew, and its energy is taken against the layer alone, as its own search arranged it, which needn't be the lowest way. What is added can squeeze the spectators into the rest of a small cell, which can cost more than on a wide face at this coverage. Only a metal atom that is added, bare or in a complex, may bond to spectators, and not if one of its ligands is their like. Any other bond to one counts as another species, and so as another step. Whether such a layer would form, or last at a process's temperature, isn't tested here. Each reactant and product is at its lowest found, in a cell of its own with the whole layer. But Co(acac)3* was sought by landing the free molecule, so a lower form may lie behind a barrier. A path may pass through such a form, and the values still count from the given one.", "the_layer_alone_in_rev-vdW-DF2": {"copies_by_their_bonds": {"N to 1 Co and 1 Si": 3}}, "search": "The learned potential PET-MAD began 18 scans and 40 guesses with the bonds half made, tried tops in 112 further arrangements of the spectators, and refined the lowest. DFT tried 3 of its lowest paths, and a lower one may exist. Moves between sites, of the spectators too, are taken to be faster than the step.", "known_errors": ["Against 15 barriers of small molecules on Ru, Rh, Ir and NiAl, derived from measurements (three are those of functionals that match molecular beams, one of them RPBE), the mean absolute error was 0.41 eV (46% of the mean size) in rev-vdW-DF2, 0.50 (55%) in r²SCAN+rVV10, 0.35 (39%) in optB88-vdW and 0.16 (18%) in RPBE. On average rev-vdW-DF2 put the 7 from the gas 0.56 eV (77%) too low, the 5 splittings on the surface 0.29 eV (31%) too low and the 3 recombinations 0.28 eV (22%) too high. In rev-vdW-DF2, 29 differences between them of over 0.2 eV (0.87 on average) were 58% off, and 86% had the right sign. So rev-vdW-DF2 missed our pass mark (0.2 eV and 25%, with differences under 50% off and 85% right in sign). RPBE met it. Trends between faces are barely tested. No measured case had a halogen, a precursor or a large ligand, or was on Mo or a silicide.", "In all 26 whole reactions that were checked against tabulated enthalpies (of metal halides, carbonyls and RuO₄), all four methods put the way from the gaseous precursor to the film too far uphill, by a mean 1.6 to 1.9 eV a molecule (47% to 57% of the mean size). Their spread doesn't show this error, and how it's shared among the steps is unknown.", "That check is of clean faces. Among spectators only two values were checked, water's binding among O on Ru and CO's barrier to burning among O on Rh (with 0.44 of a layer, against the measured 0.5), and the mean absolute error was 0.18 eV (20% of the mean size) in rev-vdW-DF2, 0.33 (37%) in r²SCAN+rVV10, 0.18 (21%) in optB88-vdW and 0.27 (30%) in RPBE. These are too few for a pass.", "A lower arrangement may exist. A fragment that is no step's reactant has seldom had such a start.", "Of 161 random states and tops on covered faces, a search twice as long from another seed found one lower by over 0.1 eV for 29 (18%), by 1.12 eV at most, and only a higher one for 25. It found one for 1 of the 2 that had none.", "In 14 random cases with no spin in the narrower cells, VASP's r²SCAN+rVV10 gave the saddles' heights over their two ends within 0.008 eV of this program's on average (1.0% of their mean size), and 0.04 eV at worst."], "outcome": "The top is a saddle that was converged on DFT's forces, with a negative curvature along its mode. DFT relaxations from its two sides gave the structures before and after it. Those could stop at 0.05 eV/Å, so either may be a shelf and no true minimum.", "top_above_the_reactants_eV": {"covered": {"rev-vdW-DF2": 1.38, "r²SCAN+rVV10": 1.35, "optB88-vdW": 1.47, "RPBE": 2.84, "range": "1.49 eV, 85% of their mean size (0.12 eV without RPBE)"}, "clean": {"rev-vdW-DF2": 0.94, "r²SCAN+rVV10": 0.87, "optB88-vdW": 1.05, "RPBE": 0.96}}, "top_above_the_free_molecule_eV": {"covered": {"rev-vdW-DF2": 0.41, "r²SCAN+rVV10": 0.31, "optB88-vdW": 0.15, "RPBE": 3.38, "range": "3.23 eV, 304% of their mean size (0.26 eV without RPBE)", "signs": "agree"}, "clean": {"rev-vdW-DF2": 0.01, "r²SCAN+rVV10": -0.4, "optB88-vdW": -0.03, "RPBE": 2.49}}, "rise_of_the_top_from_the_clean_face_eV": {"rev-vdW-DF2": 0.41, "r²SCAN+rVV10": 0.71, "optB88-vdW": 0.18, "RPBE": 0.89, "range": "0.71 eV, 130% of their mean size (0.53 eV without RPBE)", "signs": "agree"}, "rates": {"about": "By transition-state theory, at kT/h over the highest in free energy of the top and the two sides, with no tunnelling, diffusion or count of equivalent paths. Where two fragments meet, a constant is per site, and is to be multiplied by both coverages. The adsorbate's atoms vibrate harmonically on a rigid slab, with imaginary modes and those under 50 cm⁻¹ raised to that, which understates the entropy of what is loosely bound. They leave out the layer's own vibrations and the entropy of its arrangements. The products apart have no energy here, so no rise to them is counted.", "°C": [200, 300, 400], "forward": {"rev-vdW-DF2_zero_point_change_to_the_top_eV": -0.2, "rev-vdW-DF2_prefactor_over_the_top_at_300_°C_per_s": "1.0e+11", "log10_rate_constant_per_s": {"rev-vdW-DF2": [-1.5, 0.7, 2.2], "r²SCAN+rVV10": [-1.3, 0.9, 2.4], "optB88-vdW": [-2.5, -0.2, 1.5], "RPBE": [-17.2, -12.2, -8.8], "range": [15.9, 13.1, 11.2], "range_without_RPBE": [1.2, 1.1, 0.9]}}, "from_the_gas": {"about": "Of an ideal gas that is trapped at every collision, and then either leaves or takes this step, on 15 sites a nm². It assumes a free way to where the path begins, which may be a ready hole in the layer, so the real chance may be orders of magnitude lower.", "collisions_per_site_and_s_at_10_Pa": [4300.0, 3900.0, 3600.0], "log10_chance_per_collision_if_the_way_in_is_free": {"rev-vdW-DF2": [-11.5, -10.9, -10.4], "r²SCAN+rVV10": [-10.3, -9.9, -9.6], "optB88-vdW": [-8.6, -8.5, -8.4], "RPBE": [-43.1, -37.0, -32.7], "range": [34.5, 28.5, 24.3], "range_without_RPBE": [2.9, 2.4, 2.0]}}}, "in_rev-vdW-DF2": {"apart": {"Co(acac)3*": "it lies clear of the slab"}, "along_the_path": {"before": {"eV_against_the_top_on_the_structures_mesh": -0.94, "parting_C25–H27_Å": 1.1, "bonded": "C to 1 Si; C to 1 Co; O to 1 Si"}, "top": {"eV_against_the_top_on_the_structures_mesh": 0.0, "parting_C25–H27_Å": 1.49, "bonded": "C to 1 Si (×2); C to 1 Co; H to 1 Si; O to 1 Si"}, "after": {"eV_against_the_top_on_the_structures_mesh": -1.38, "parting_C25–H27_Å": 2.79, "bonded": "C to 1 Si (×2); C to 1 Co; H to 1 Co and 1 Si; O to 1 Si"}}, "at_the_top": {"bonds_to_the_slab_Å": {"C22–Si(s)": [2.05], "C24–Co(s)": [2.08], "C25–Si(s)": [2.23], "H27–Si(s)": [1.67], "O29–Si(s)": [1.8]}, "own_bonds_Å": {"C2–C6": 1.51, "Co1–O7": 1.88, "C6–O7": 1.28, "C6–C8": 1.4, "C8–C10": 1.4, "C10–C11": 1.51, "Co1–O15": 1.9, "C10–O15": 1.27, "C16–C20": 1.51, "Co1–O21": 1.91, "C20–O21": 1.27, "C20–C22": 1.45, "C22–C24": 1.51, "C24–C25": 1.51, "Co1–O29": 1.98, "C24–O29": 1.45, "C30–C34": 1.51, "Co1–O35": 1.89, "C34–O35": 1.28, "C34–C36": 1.4, "C36–C38": 1.4, "C38–C39": 1.5, "Co1–O43": 1.88, "C38–O43": 1.28}, "bader_charge_e": -1.44, "bader_charges_e": {"Co1": 1.41, "C2": 0.02, "C6": 0.75, "O7": -1.08, "C8": -0.06, "C10": 0.76, "C11": 0.02, "O15": -1.06, "C16": 0.0, "C20": 0.79, "O21": -1.07, "C22": -0.45, "C24": 0.29, "C25": -0.25, "O29": -1.22, "C30": 0.01, "C34": 0.74, "O35": -1.07, "C36": -0.05, "C38": 0.76, "C39": 0.01, "O43": -1.06}, "work_function_eV": {"the_layer_alone": 3.8, "with_it": 3.19}, "wavenumbers_cm-1": "1263i 31 42 45 53 58 65 72 80 90 93 94 108 119 138 149 159 161 168 182 197 212 225 228 239 257 263 270 272 286 319 354 362 377 379 393 426 432 438 450 461 495 528 535 540 596 613 619 639 648 650 658 676 684 713 754 767 774 848 906 932 933 935 938 944 967 998 999 1001 1004 1005 1010 1010 1013 1014 1017 1024 1045 1141 1175 1177 1182 1265 1268 1334 1335 1338 1342 1344 1351 1362 1391 1399 1404 1405 1410 1415 1418 1420 1423 1427 1443 1456 1495 1506 1509 1536 1553 1603 2897 2925 2926 2938 2947 2951 2959 2987 2989 3003 3005 3018 3021 3036 3038 3043 3052 3055 3119 3128", "to_the_nearest_spectators_Å": ["H27–H(l) 2.17", "H23–N(l) 2.40", "H33–H(l) 2.53"], "structure_Å": "Co1 0.00 0.00 3.53; C2 0.48 -3.61 5.57; H3 -0.25 -4.21 5.00; H4 1.48 -3.86 5.17; H5 0.43 -3.90 6.63; C6 0.20 -2.15 5.36; O7 0.30 -1.76 4.15; C8 -0.16 -1.34 6.45; H9 -0.20 -1.79 7.43; C10 -0.47 0.03 6.33; C11 -0.88 0.82 7.54; H12 -0.68 0.27 8.47; H13 -1.95 1.04 7.49; H14 -0.34 1.78 7.55; O15 -0.46 0.69 5.24; C16 -3.63 -1.94 3.00; H17 -3.62 -2.55 3.92; H18 -4.05 -2.54 2.18; H19 -4.25 -1.05 3.18; C20 -2.22 -1.50 2.70; O21 -1.84 -0.44 3.29; C22 -1.46 -2.27 1.74; H23 -1.68 -3.35 1.80; C24 -0.02 -1.99 1.38; C25 0.98 -3.02 1.86; H26 1.83 -2.55 2.39; H27 2.06 -3.47 0.93; H28 0.57 -3.84 2.46; O29 0.39 -0.64 1.71; C30 3.69 1.67 4.47; H31 3.89 2.62 4.99; H32 3.99 0.82 5.10; H33 4.31 1.66 3.56; C34 2.24 1.56 4.08; O35 1.82 0.36 3.87; C36 1.47 2.72 3.94; H37 1.91 3.66 4.23; C38 0.19 2.75 3.35; C39 -0.55 4.05 3.20; H40 -1.33 4.09 3.97; H41 -1.04 4.09 2.21; H42 0.11 4.92 3.31; O43 -0.44 1.72 2.93; Si(s) -2.38 -1.94 -0.07; Co(s) -0.13 -1.96 -0.69; Si(s) 0.91 -3.89 -0.19; Si(s) 0.91 0.00 0.10; H(l) 2.03 -5.53 1.63; N(l) -2.40 -5.63 1.83; H(l) 4.55 -0.80 3.02"}}, "notes": ["Co(acac)3* is bound differently on the clean face (C to 1 Si; C to 1 Co; O to 1 Si), so the two faces' values are of unlike states.", "In RPBE the reactant lies above the free molecule at this structure, so barriers and rates from that state mean little there."], "run_times": ["a search for a fragment's layers with the learned potential PET-MAD (234 atoms): 5,157 s on 16 vCPUs (AMD EPYC).", "anneals by molecular dynamics, and relaxations with a learned potential, and not DFT (171 atoms): 37 s on one shared H100.", "relaxations with a learned potential, and not DFT (171 atoms): 1 s on one shared H100.", "rev-vdW-DF2 relaxation of a slab in our DFT code, 4 runs (171 atoms): 113 to 243 s each on 16 vCPUs (AMD EPYC, Intel Xeon).", "rev-vdW-DF2 single point on a slab in our DFT code, with a search for lower electronic states, 3 runs (171 atoms): 74 to 1,083 s each on 16 vCPUs (AMD EPYC, Intel Xeon).", "a search for a fragment's poses with the learned potential PET-MAD (187 atoms): 3,023 s on 16 vCPUs (AMD EPYC).", "a search for a step's saddles with the learned potential PET-MAD, 2 runs (187 to 214 atoms): 4,091 to 8,698 s each on 16 vCPUs (AMD EPYC, Intel Xeon).", "a search for a fragment's poses among spectators with the learned potential PET-MAD (214 atoms): 1,214 s on 16 vCPUs (AMD EPYC).", "rev-vdW-DF2 search for a saddle and its ends in our DFT code, with the learned potential PET-MAD choosing the steps (214 atoms): 3,738 s on 16 vCPUs (AMD EPYC).", "r²SCAN+rVV10 single point on a slab in our DFT code, with a search for lower electronic states (171 atoms): 585 s on 16 vCPUs (Intel Xeon).", "optB88-vdW single point on a slab in our DFT code, with a search for lower electronic states (171 atoms): 96 s on 16 vCPUs (AMD EPYC).", "RPBE single point on a slab in our DFT code, with a search for lower electronic states (171 atoms): 154 s on 16 vCPUs (Intel Xeon).", "rev-vdW-DF2 single point on a slab in our DFT code, with a search for lower electronic states (214 atoms): 436 s on 32 vCPUs (AMD EPYC).", "r²SCAN+rVV10 single point on a slab in our DFT code, with a search for lower electronic states (214 atoms): 521 s on 32 vCPUs (Intel Xeon).", "optB88-vdW single point on a slab in our DFT code, with a search for lower electronic states (214 atoms): 90 s on 32 vCPUs (AMD EPYC).", "RPBE single point on a slab in our DFT code, with a search for lower electronic states (214 atoms): 58 s on 32 vCPUs (AMD EPYC).", "rev-vdW-DF2 force constants of an adsorbate by finite differences in our DFT code, 8 runs (214 atoms): 1,024 to 3,028 s each on 16 vCPUs (AMD EPYC, Intel Xeon)."]}